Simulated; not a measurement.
{"formula": "ScAu4Si2", "space_group": "Cmmm", "property": "electric field gradients and quadrupole couplings", "method": {"name": "r²SCAN", "program": "dft", "known_error": "These runs use's own PAW data, which differ from the ground state's."}, "notes": ["The gradients are for atoms at rest. Vzz is the tensor's principal value of largest size. A coupling is the size of eQVzz/h, for the isotope's tabulated quadrupole moment Q (Stone, IAEA, INDC(NDS)-0833, 2021). A site's number counts its element's sites in the structure's order.", "Spin–orbit coupling is left out, which can move the gradients at and beside Au. In our tests it moved some heavy elements' by next to nothing, and Bi's in Bi₂Se₃ by over half."], "caution": "Some of these results are doubtful; see the notes after them.", "values": {"sites": {"Sc": {"Vzz_1e21_V_per_m2": -0.95, "asymmetry": 0.14, "isotope": "45Sc", "quadrupole_coupling_size_MHz": 5.06, "highest_NQR_line_MHz": 1.08}, "Au1": {"Vzz_1e21_V_per_m2": 4.45, "asymmetry": 0.54, "Vzz_axis": "along a", "isotope": "197Au", "quadrupole_coupling_size_MHz": 58.8, "highest_NQR_line_MHz": 30.8}, "Au2": {"Vzz_1e21_V_per_m2": -5.61, "asymmetry": 0.06, "Vzz_axis": "along a", "isotope": "197Au", "quadrupole_coupling_size_MHz": 74.2, "highest_NQR_line_MHz": 37.1}, "Si": {"Vzz_1e21_V_per_m2": -0.99, "asymmetry": 0.12}}}, "structure": {"cell": {"a": 4.228, "b": 13.826, "c": 4.22}, "sites": [["Sc", "2a", 0, 0, 0], ["Au", "4i", 0, 0.3292, 0], ["Au", "4j", 0, 0.1699, 0.5], ["Si", "4j", 0, 0.4185, 0.5]], "relaxed_in": "r²SCAN", "starting_structure": "a calculated one from the Alexandria database"}, "ground_state": {"method": "r²SCAN", "program": "dft", "energy_above_hull_meV_per_atom": 80, "magnetic_order": "none"}, "notes_on_the_results": {"notes": ["By Löwdin's projections in the DFT code, Au1's d orbitals hold 9.66 electrons, and dxy + dx²−y² − (dxz + dyz)/2 − dz² is −0.09, with z along the axis of Vzz; Au2's d orbitals hold 9.65 electrons, and dxy + dx²−y² − (dxz + dyz)/2 − dz² is +0.08, with z along the axis of Vzz. These counts move charge from anions to cations, so they compare only between sites with like neighbours, and to about 0.03 electron. A positive imbalance makes Vzz more positive, but uneven p orbitals, which aren't counted, often outweigh it.", "The gradient at Au1 and Au2 is less sure than the known error says. Those of linear gold(I) were 11 to 38% too small, and those of square-planar gold(III) up to 1.9 mm/s off, most of all where the measured one is near zero.", "At Sc and Si, a coarser mesh of k-points may change the gradient by up to a quarter, or by 0.04 × 10²¹ V/m² where it is small."]}, "run_times": {"this_property": ["r²SCAN single point with electric field gradients (7 atoms, 3,234 k-points): 2.4 min on 4 vCPUs (Intel Xeon).", "r²SCAN single point with electric field gradients on a coarser k-mesh as a check (7 atoms, 1,500 k-points): 56 s on 4 vCPUs (Intel Xeon).", "r²SCAN single point (7 atoms, 720 k-points): 23 s on 4 vCPUs (Intel Xeon).", "Together these used 15 vCPU-minutes."]}}